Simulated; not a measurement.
{"formula": "Mg2NbN3", "space_group": "C2/c", "property": "relaxed structure and formation energy", "method": {"name": "r²SCAN", "program": "dft", "known_error": "On compounds other than oxides and halides in our tests, it missed measured formation enthalpies by 0.06 eV per atom and volumes by 1.6% on average. Its competing phases and elements may have used any of our builds. Put on one zero, their energies agreed within 0.13 meV per atom in nine of ten, but about one magnetic run in fifty ended in another state."}, "notes": ["A learned potential took the relaxation's first steps, and DFT finished it. No distortion of lower symmetry was looked for, except any that an order of spins or orbitals brings, so the crystal may be unstable against one.", "The hull is built from a list of measured and predicted phases of these elements, in the same method. Most of those were relaxed by a learned potential and then loosely by DFT, which in a few left the potential's cell as it was.", "In our tests the cohesive energies of 22 transition metals missed by 0.4 eV per atom on average, and a compound carries its elements' errors in proportion.", "A label such as N1 counts that element's sites, in the structure's order.", "The formation energy is relative to hcp Mg, bcc Nb and N₂ molecules.", "The relaxed crystal is itself among the listed phases, one from the Materials Project.", "The gap in r²SCAN is typically 20 to 30% too narrow, by our tests."], "values": {"formation_energy_eV_per_atom": -1.242, "energy_above_hull_meV_per_atom": 0, "cohesive_energy_eV_per_atom": 5.28, "band_gap_eV": 1.67, "gap_is_direct": false, "least_direct_gap_eV": 2.33, "density_g_per_cm3": 4.14, "volume_Å3_per_atom": 12.26, "magnetic_order": "none", "dimensions_of_bonding": 3, "is_polar": false, "nearest_neighbours_Å": {"Nb–N": 1.91, "Mg–N": 2.1}, "neighbours": {"Mg": "5 N at 2.10 to 2.23 Å [MgN₅ trigonal bipyramid]", "Nb": "5 N (1 at 1.91, 2 at 2.00 and 2 at 2.15 Å), 4 Mg (2 at 3.00 and 2 at 3.04 Å) and 2 Nb at 3.06 Å [NbN₅ trigonal bipyramid]", "N1": "1 Nb at 1.91 Å and 4 Mg (2 at 2.10 and 2 at 2.21 Å)", "N2": "2 Nb at 2.00 and 2.15 Å and 3 Mg (1 at 2.13, 1 at 2.15 and 1 at 2.23 Å)"}, "shortest_distances_of_other_pairs_Å": {"Mg–Mg": 3.0}, "lowest_mixture_of_other_formulas": [{"formula": "MgNb2N3", "space_group": "P6_3/mcm", "share_of_atoms": 0.5, "formation_energy_eV_per_atom": -1.381, "structure_is_from": "our own calculations"}, {"formula": "Mg3N2", "space_group": "Ia-3", "share_of_atoms": 0.417, "formation_energy_eV_per_atom": -0.922, "structure_is_from": "the Materials Project"}, {"formula": "N2", "space_group": "Pa-3", "share_of_atoms": 0.083, "formation_energy_eV_per_atom": -0.016, "structure_is_from": "the Materials Project"}], "energy_above_that_mixture_meV_per_atom": -165}, "structure": {"cell": {"a": 9.485, "b": 6.153, "c": 5.7, "beta": 117.83}, "sites": [["Mg", "8f", 0.1649, 0.0806, 0.0772], ["Nb", "4e", 0, 0.4106, 0.25], ["N", "4e", 0, 0.0995, 0.25], ["N", "8f", 0.1563, 0.4303, 0.0736]], "relaxed_in": "r²SCAN", "before_relaxation": {"source": "a calculated one from the Materials Project", "space_group": "C2/c", "cell": {"a": 9.521, "b": 6.172, "c": 5.723, "beta": 117.88}, "sites": [["Mg", "8f", 0.1646, 0.0806, 0.0771], ["Nb", "4e", 0, 0.4106, 0.25], ["N", "4e", 0, 0.0974, 0.25], ["N", "8f", 0.1578, 0.4296, 0.0747]]}}, "notes_on_the_results": {"notes": ["Through its 5 N, Mg shares edges with 4 Mg and 2 Nb, and corners with 4 Mg (Mg–N–Mg 115 to 174°) and 4 Nb. Through its 5 N, Nb shares edges with 4 Mg and 2 Nb, and corners with 8 Mg.", "Another structure of this formula, one from the Materials Project in space group C2/m, lies 18 meV per atom above the crystal.", "No moments survive from a start with parallel spins.", "The band gap is indirect, from Γ to a point near k = (0.58, 0, −0.29). The least direct gap lies at a point near k = (0.32, 0, −0.19). Here k is in the reciprocal axes of the conventional cell."]}, "run_times": {"relaxation_and_ground_state": ["r²SCAN single point (12 atoms, 60 k-points, spin-polarised): 9 s on 4 vCPUs (Intel Xeon 6975P-C).", "r²SCAN single point (12 atoms, 252 k-points): 6 s on 16 vCPUs (AMD EPYC).", "r²SCAN relaxation (12 atoms, 60 k-points, 6 steps): 8 s on 4 vCPUs (Intel Xeon Platinum 8488C).", "r²SCAN single point with band energies, 3 runs (12 atoms, 60 k-points): from 6 s (bands at 15 k-points) to 46 s (bands at 145 k-points) on 4 vCPUs, summing to 60 s.", "Together these used 6.7 vCPU-minutes."]}}